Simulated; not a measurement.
{"material": "amorphous SiO₂/largely crystalline HfO₂ with an oxide layer of 50% Al and 50% Ra", "family": "dipole layers between amorphous silica and largely crystalline hafnia", "design": {"dopant": "Ra", "codopant": "Al", "share": 50}, "added_cations_1e14_per_cm2": {"Al": 3.63, "Ra": 3.63}, "method": "Learned potentials made this structure. NEP89 quenched the two films, and PET-MAD relaxed them, and then, with every mass set to 25 u, melted the middle of the stack at 5000 K, held it at 3200 K for 4.5 ps, cooled it to 1400 K in 9 ps and then to 100 K, and relaxed it. r²SCAN at 500 eV (PAW, Γ point, dipole correction) then relaxed it for up to 12 steps, towards 0.12 eV/Å. Atoms tagged 0 stayed where the potentials put them, and those tagged 2 moved as one body. The undoped stacks' and crystalline oxides' values were calculated beforehand in the DFT code, with the same PAW files. A threshold shift is the vacuum step of a blank, which is the same stack with a layer of HfO₂, less this stack's.", "check_against_measurements": "This method missed its check: for six elements, differences between mean shifts were 0.32 V off, where 0.25 was allowed and predicting no change gives 0.44. That supports a large change's direction, and not its size. The other quantities are unchecked. Measured with Al alone, in other stacks: +40 mV for each 10¹⁴/cm² (Suarez-Segovia et al., IEEE Electron Device Letters), and +0.12 V for 0.56 nm of its oxide (Zheng et al., IEEE Transactions on Electron Devices, 2022). No measured shift was compared for Ra.", "limits": "There is no silicon channel, gate metal or fixed charge, and the layer was put at the interface by hand. The potentials have no explicit long-range electrostatics. PET-MAD's energies favour large dipoles more than r²SCAN's do, so it probably exaggerates differences between layers. The slab's free faces can set its gap. The melt's height is fixed by an assumed volume for each oxide, which the added thickness mostly repeats.", "note": "This is one small glass. Its step scatters from glass to glass by 0.6 to 1.2 V, depending on the layer, so only the mean of many is a prediction. A state's shares are as the DFT code divides it among the atoms, and another division would give other shares.", "zero_of_the_shifts": "The blank only adds HfO₂ to HfO₂, which should shift nothing, yet its vacuum step lies 0.26 ± 0.05 V from that of the stack with no layer, for an unknown cause. So the zero of these shifts is unsure by about that much, and those from the blank were mostly more negative than the measured ones.", "threshold_shift_of_all_cells_V": {"mean": -0.494, "standard_error": 0.077, "cells": 127, "mean_from_the_stack_with_no_layer": -0.227}, "r2SCAN": {"vacuum_step_hafnia_less_silica_eV": -1.538, "slab_gap_eV": 3.661, "highest_filled_state_shares": {"Si": 0.0, "O": 0.95, "Hf": 0.04, "Ra": 0.01, "Al": 0.01}, "lowest_empty_state_shares": {"Si": 0.0, "O": 0.46, "Hf": 0.53, "Ra": 0.01, "Al": 0.0}, "threshold_shift_V": -0.303, "largest_force_left_eV_per_angstrom": 0.062, "dopants": {"Al": {"effective_coordination_number": 4.63, "oxygen_bond_angstrom": 1.843, "share_of_its_oxygens_on_Si": 0.21, "share_of_its_oxygens_on_Hf": 0.84}, "Ra": {"effective_coordination_number": 7.4, "oxygen_bond_angstrom": 2.878, "share_of_its_oxygens_on_Si": 0.3, "share_of_its_oxygens_on_Hf": 0.83}}, "Si_O_Si_bridges": 43, "oxygens_on_one_Si": 10, "O_O_bonds": 0}, "structure_from_the_learned_potentials": {"cell_angstrom": [10.5, 10.5, 29.0], "elements": "Si O O O O Si Si O O O Si O Si O O Si Si O Si Si O O O O O O O Si O O Si O O O O O O O Si O Si Si O O Si O Si O O O O Si O O O O Si O O O Si O O Si O O Si O O Si Si Si O O O O Hf O O Hf Hf O O O O O Hf O O O O O Hf O O O Hf O O O O O O Hf O O Hf Hf Hf O O O O O Hf O O Hf Hf Hf O O Hf O O Hf O O O O Hf Hf O O Hf O Hf O Hf Hf O Hf Hf O O O O Ra O Al O Ra Ra O O O Al Al Ra Al O O", "tags": "111110100100100011010101010011010011110010011010100100100001111001011011112111211211121112121122212211112122121221111112222221212122112222122222111111111111111111", "positions_angstrom": [[6.327, 4.942, 11.101], [7.335, 8.568, 12.118], [2.244, 8.645, 11.262], [8.744, 2.146, 10.993], [6.732, 5.072, 12.644], [1.683, 9.349, 5.836], [9.178, 6.873, 9.475], [3.358, 4.165, 8.432], [4.925, 0.256, 5.594], [8.262, 8.097, 9.925], [9.61, 0.079, 6.021], [5.833, 0.377, 8.061], [4.784, 2.403, 10.83], [0.012, 7.313, 8.713], [5.95, 8.423, 5.265], [5.747, 9.278, 8.331], [7.658, 2.57, 9.849], [0.2, 4.069, 12.001], [7.364, 8.308, 6.109], [8.628, 1.858, 12.583], [2.105, 6.207, 7.68], [8.313, 0.281, 12.726], [8.967, 1.576, 5.843], [2.095, 2.885, 13.566], [4.511, 8.769, 7.385], [5.745, 8.937, 9.915], [7.072, 8.589, 7.692], [4.584, 9.181, 5.791], [7.37, 4.156, 10.108], [1.485, 0.541, 12.078], [1.116, 0.447, 8.142], [4.286, 1.696, 12.204], [8.209, 4.13, 6.533], [3.106, 8.949, 5.113], [7.779, 10.194, 15.612], [1.548, 6.275, 12.046], [6.246, 1.853, 10.315], [7.437, 2.543, 13.448], [8.014, 2.541, 6.765], [8.266, 6.064, 8.433], [8.812, 9.26, 12.468], [0.682, 6.831, 7.308], [0.907, 7.991, 6.23], [10.112, 9.247, 11.504], [6.837, 7.984, 10.669], [1.533, 2.036, 8.127], [0.552, 3.4, 13.402], [8.243, 2.182, 8.337], [1.346, 4.919, 9.795], [2.145, 10.183, 7.148], [6.48, 2.259, 6.357], [1.122, 9.814, 11.132], [10.131, 0.107, 7.578], [10.202, 5.732, 6.652], [9.97, 2.174, 13.448], [7.892, 6.78, 5.94], [8.597, 5.654, 6.884], [3.987, 2.076, 7.167], [8.492, 9.428, 5.701], [9.654, 6.063, 10.793], [0.573, 5.359, 11.134], [3.36, 6.488, 10.133], [6.227, 6.491, 10.616], [5.31, 1.259, 6.798], [0.48, 10.253, 5.142], [3.616, 2.009, 9.779], [3.064, 2.584, 8.365], [1.156, 10.326, 9.61], [3.86, 7.247, 12.856], [2.675, 5.5, 9.0], [2.836, 7.172, 11.581], [8.986, 9.108, 15.438], [3.396, 3.561, 17.481], [8.725, 5.971, 18.257], [2.034, 9.121, 22.073], [7.233, 5.217, 20.292], [6.676, 4.208, 14.411], [5.496, 8.573, 15.525], [9.033, 9.121, 22.071], [5.682, 9.074, 19.564], [1.924, 7.489, 19.933], [3.784, 8.795, 23.886], [4.128, 7.634, 19.878], [3.223, 5.378, 15.629], [7.23, 10.344, 20.289], [2.03, 1.149, 21.871], [2.03, 4.151, 18.981], [0.271, 4.368, 20.268], [5.694, 5.815, 15.426], [5.533, 3.87, 22.071], [8.048, 4.618, 15.757], [9.034, 3.873, 22.075], [5.421, 6.021, 19.643], [3.086, 0.377, 14.391], [3.783, 1.102, 23.826], [0.282, 6.354, 23.836], [3.785, 10.234, 22.355], [0.457, 4.315, 14.729], [7.284, 6.353, 23.831], [2.035, 3.873, 22.07], [0.08, 0.145, 20.21], [2.862, 0.449, 17.529], [8.643, 2.362, 19.037], [7.304, 6.144, 16.947], [0.286, 3.543, 23.885], [7.474, 7.854, 20.142], [5.533, 7.649, 23.461], [0.282, 10.236, 22.356], [4.128, 7.24, 14.887], [7.282, 3.543, 23.887], [8.334, 9.401, 17.916], [0.283, 8.797, 23.884], [9.031, 1.149, 21.875], [3.85, 4.816, 20.132], [1.981, 10.242, 15.923], [5.725, 4.938, 17.901], [1.336, 2.217, 19.298], [10.022, 2.395, 20.283], [8.97, 9.284, 19.676], [9.033, 7.649, 23.462], [9.035, 6.4, 21.877], [3.785, 6.353, 23.833], [5.533, 2.398, 23.461], [5.531, 1.148, 21.875], [0.283, 1.103, 23.828], [2.186, 0.33, 19.347], [7.282, 8.794, 23.886], [8.224, 7.741, 16.029], [5.531, 6.396, 21.878], [10.209, 7.581, 19.909], [9.034, 2.398, 23.461], [2.033, 7.65, 23.465], [9.272, 8.66, 13.887], [5.316, 3.204, 15.476], [0.284, 4.988, 22.362], [5.534, 9.12, 22.069], [3.784, 4.987, 22.36], [7.284, 1.102, 23.832], [2.034, 3.444, 15.85], [7.284, 4.985, 22.36], [2.032, 6.4, 21.88], [2.034, 2.398, 23.457], [7.285, 10.236, 22.358], [3.783, 3.544, 23.885], [3.96, 10.347, 20.198], [2.596, 8.276, 15.61], [1.924, 6.13, 18.611], [5.929, 2.14, 19.235], [4.954, 4.031, 11.006], [4.627, 4.553, 16.489], [5.768, 10.17, 17.937], [9.198, 2.186, 16.476], [0.457, 6.603, 16.422], [1.174, 1.674, 15.883], [6.112, 7.541, 18.04], [0.858, 4.071, 17.306], [2.712, 1.33, 12.967], [8.654, 6.448, 19.983], [5.706, 0.376, 14.132], [6.744, 9.106, 16.848], [10.459, 9.535, 15.983], [1.669, 9.015, 18.805]]}, "structure_after_r2SCAN": {"cell_angstrom": [10.5, 10.5, 29.0], "elements": "Si O O O O Si Si O O O Si O Si O O Si Si O Si Si O O O O O O O Si O O Si O O O O O O O Si O Si Si O O Si O Si O O O O Si O O O O Si O O O Si O O Si O O Si O O Si Si Si O O O O Hf O O Hf Hf O O O O O Hf O O O O O Hf O O O Hf O O O O O O Hf O O Hf Hf Hf O O O O O Hf O O Hf Hf Hf O O Hf O O Hf O O O O Hf Hf O O Hf O Hf O Hf Hf O Hf Hf O O O O Ra O Al O Ra Ra O O O Al Al Ra Al O O", "tags": "111110100100100011010101010011010011110010011010100100100001111001011011112111211211121112121122212211112122121221111112222221212122112222122222111111111111111111", "positions_angstrom": [[6.356, 4.857, 11.095], [7.393, 8.447, 12.089], [2.426, 8.618, 11.217], [8.787, 2.028, 10.938], [6.796, 4.906, 12.625], [1.683, 9.349, 5.836], [9.193, 6.847, 9.48], [3.358, 4.165, 8.432], [4.925, 0.256, 5.594], [8.27, 8.079, 9.891], [9.61, 0.079, 6.021], [5.833, 0.377, 8.061], [4.805, 2.324, 10.816], [0.012, 7.313, 8.713], [5.95, 8.423, 5.265], [5.747, 9.278, 8.331], [7.677, 2.513, 9.849], [0.278, 4.055, 12.03], [7.364, 8.308, 6.109], [8.71, 1.661, 12.515], [2.105, 6.207, 7.68], [8.568, 0.064, 12.649], [8.967, 1.576, 5.843], [2.164, 2.694, 13.481], [4.511, 8.769, 7.385], [5.757, 8.889, 9.912], [7.072, 8.589, 7.692], [4.584, 9.181, 5.791], [7.402, 4.095, 10.09], [1.49, 0.422, 12.058], [1.116, 0.447, 8.142], [4.344, 1.542, 12.149], [8.209, 4.13, 6.533], [3.106, 8.949, 5.113], [7.862, 9.723, 15.558], [1.562, 6.304, 12.008], [6.267, 1.792, 10.286], [7.424, 2.2, 13.327], [8.014, 2.541, 6.765], [8.266, 6.064, 8.433], [8.956, 9.023, 12.383], [0.682, 6.831, 7.308], [0.907, 7.991, 6.23], [10.256, 8.984, 11.409], [6.851, 7.907, 10.64], [1.533, 2.036, 8.127], [0.633, 3.269, 13.374], [8.243, 2.182, 8.337], [1.342, 4.926, 9.787], [2.145, 10.183, 7.148], [6.48, 2.259, 6.357], [1.21, 9.698, 11.086], [10.131, 0.107, 7.578], [10.202, 5.732, 6.652], [10.01, 2.086, 13.376], [7.892, 6.78, 5.94], [8.597, 5.654, 6.884], [3.987, 2.076, 7.167], [8.492, 9.428, 5.701], [9.653, 6.025, 10.794], [0.587, 5.346, 11.146], [3.415, 6.437, 10.113], [6.258, 6.412, 10.608], [5.31, 1.259, 6.798], [0.48, 10.253, 5.142], [3.628, 1.981, 9.756], [3.064, 2.584, 8.365], [1.198, 10.269, 9.581], [3.96, 7.056, 12.805], [2.675, 5.5, 9.0], [2.912, 7.11, 11.562], [9.083, 8.656, 15.338], [3.526, 3.082, 17.389], [8.801, 5.407, 18.154], [2.194, 8.432, 22.0], [7.398, 4.519, 20.224], [6.642, 3.832, 14.285], [5.589, 8.158, 15.462], [9.192, 8.432, 21.999], [5.822, 8.492, 19.458], [2.12, 6.878, 19.918], [3.944, 8.106, 23.813], [4.287, 7.006, 19.851], [3.299, 5.045, 15.648], [7.393, 9.68, 20.236], [2.189, 0.459, 21.799], [2.164, 3.532, 18.906], [0.406, 3.721, 20.216], [5.762, 5.43, 15.381], [5.693, 3.18, 21.999], [8.028, 4.099, 15.637], [9.194, 3.184, 22.002], [5.603, 5.417, 19.576], [3.209, 0.027, 14.22], [3.942, 0.413, 23.753], [0.442, 5.665, 23.764], [3.944, 9.545, 22.282], [0.574, 4.07, 14.764], [7.443, 5.664, 23.758], [2.194, 3.184, 21.998], [0.231, -0.536, 20.132], [2.884, -0.114, 17.402], [8.845, 1.681, 18.946], [7.436, 5.677, 16.808], [0.446, 2.854, 23.812], [7.591, 7.165, 20.071], [5.692, 6.959, 23.389], [0.442, 9.547, 22.284], [4.208, 6.863, 14.848], [7.442, 2.854, 23.814], [8.409, 8.773, 17.86], [0.442, 8.107, 23.812], [9.19, 0.46, 21.802], [4.066, 4.157, 20.084], [2.051, 9.867, 15.71], [5.862, 4.426, 17.802], [1.51, 1.581, 19.266], [10.18, 1.72, 20.21], [9.098, 8.611, 19.591], [9.192, 6.96, 23.39], [9.194, 5.711, 21.805], [3.944, 5.664, 23.761], [5.692, 1.708, 23.388], [5.69, 0.459, 21.803], [0.442, 0.414, 23.755], [2.32, -0.324, 19.229], [7.441, 8.105, 23.813], [8.412, 7.231, 15.868], [5.69, 5.707, 21.805], [10.344, 6.923, 19.836], [9.193, 1.708, 23.388], [2.192, 6.961, 23.393], [9.374, 8.326, 13.759], [5.184, 2.871, 15.224], [0.443, 4.299, 22.29], [5.694, 8.43, 21.997], [3.944, 4.297, 22.288], [7.444, 0.412, 23.76], [2.164, 3.076, 15.768], [7.443, 4.296, 22.287], [2.192, 5.711, 21.808], [2.193, 1.708, 23.385], [7.444, 9.546, 22.286], [3.943, 2.854, 23.813], [4.075, 9.706, 20.12], [2.674, 7.91, 15.481], [2.127, 5.513, 18.632], [6.087, 1.627, 19.24], [4.977, 3.952, 11.002], [4.71, 4.148, 16.417], [5.878, 9.682, 17.908], [9.333, 1.772, 16.311], [0.642, 6.259, 16.54], [1.316, 1.294, 15.679], [6.212, 7.044, 17.928], [0.982, 3.532, 17.288], [2.794, 1.131, 12.929], [8.801, 5.778, 19.898], [5.843, -0.17, 13.794], [6.818, 8.667, 16.762], [10.546, 9.144, 15.878], [1.827, 8.345, 18.727]]}, "run_times": ["melt and quench of 2 cells with the learned potential PET-MAD, 64 runs (162 atoms): 1,942 to 4,843 s each on 4 vCPUs (AMD EPYC, Intel Xeon).", "r²SCAN relaxation, 128 runs (162 atoms): 213 to 3,487 s each on 16 vCPUs (AMD EPYC, Intel Xeon).", "HSE06 single point, 4 runs (162 atoms): 489 to 642 s each on 16 vCPUs (AMD EPYC)."]}